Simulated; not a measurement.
{"formula": "HgCdS2", "space_group": "Pna2_1", "property": "vacancy", "of": {"defect": "Hg vacancy", "charge": 0}, "method": {"name": "r²SCAN+rVV10 supercell, relaxed in a fixed cell", "program": "dft", "known_error": "In 25 pure metals the vacancy's energy was 0.3 eV from the measured one on average and up to 1.1 eV off, and five vacancies other than O's in compounds with a gap were 0.2 to 1.1 eV too low; no alloy or metallic compound was checked, and of magnetic compounds only two oxides, whose O vacancies were 0.3 and 0.9 eV too high."}, "notes": ["It is in a supercell of 64 atoms that repeats every 12.9 Å.", "In the compound the chemical potential of Hg is at most its element's, and wherever it is lower, the vacancy costs less by as much.", "Only the neutral defect was calculated, though in a crystal with a gap a charged one may cost less.", "The values leave out spin–orbit coupling.", "The remaining notes are on the crystal's structure and ground state.", "Without spin–orbit coupling, a narrow gap in r²SCAN+rVV10 of a compound of Sb, Te, Hg or Tl can be too wide as well as too narrow."], "caution": "Some of these results are doubtful; see the notes after them.", "structure": {"cell": {"a": 7.2, "b": 8.304, "c": 6.777}, "sites": [["Hg", "4a", 0.0834, 0.1245, 0], ["Cd", "4a", 0.0838, 0.6245, 0.0002], ["S", "4a", 0.0821, 0.6237, 0.6261], ["S", "4a", 0.0844, 0.1269, 0.6224]], "relaxed_in": "r²SCAN+rVV10", "starting_structure": "a calculated one from the Alexandria database"}, "values": {"formation_energy_with_its_atom_put_in_its_element_eV": 2.72, "element_as": "solid Hg (space group R-3m)", "change_of_net_moment_muB": 0.0}, "ground_state": {"method": "r²SCAN+rVV10", "program": "dft", "energy_above_hull_meV_per_atom": 25, "magnetic_order": "none"}, "notes_on_the_results": {"notes": ["With no atom moved, it would take 3.29 eV in a run without spin, and perhaps far less with spin. In the unrelaxed cell, electrons or holes crowd the bands, for which our own rough estimate has taken 0.12 eV off. Without such corrections, relaxing gains 0.70 eV.", "Relaxing moves the nearest atoms: 4 S by 0.25 to 0.67 Å inwards. The distances that shorten by 0.4 Å or more, to under 3.6 Å, are 1 S–S from 4.17 to 2.11 Å and 2 S–S from 4.17 to 3.58 Å. One further Hg atom moves by 0.6 Å.", "The crystal's gap in r²SCAN+rVV10 is 0.70 eV, and the vacancy leaves no level deep in it, and no free electrons or holes.", "A learned potential (PET-OMat) gave DFT its first guess. It also pushed the atoms around this vacancy to look for other minima, and the lowest that it reached in that way led DFT to the form that counts. Such a search can miss a still lower one. Four further starting structures for DFT had a new bond between two of the vacancy's anions. Those gave no clearly lower form. Also relaxed: the same site from its first guess, 0.08 eV higher (its largest move is S's 0.26 Å); the same site from a starting structure with bonded anions, 0.15 eV higher (its largest move is S's 1.44 Å and its shortest new contact is S–S at 2.12 Å); the same site from a starting structure with bonded anions, 0.20 eV higher (its largest move is S's 1.34 Å and its shortest new contact is S–S at 2.11 Å)."]}, "run_times": {"this_property": ["The learned potential PET-OMat, relaxations of a supercell with a vacancy (63 atoms, 1 defect position): 28 s on 16 vCPUs (AMD EPYC).", "r²SCAN+rVV10 relaxation in a fixed cell, 7 runs (2×2×2 k-mesh): from 57 s (63 atoms, 4 steps) to 2.1 min (63 atoms, 7 steps) on 16 vCPUs (Intel Xeon), summing to 11 min.", "r²SCAN+rVV10 single point, 16 runs: from 13 s (16 atoms, 108 k-points) to 4.4 min (63 atoms, 3×3×3 k-mesh) on 16 vCPUs, summing to 27 min.", "r²SCAN+rVV10 single point (16 atoms, 32 k-points): 25 s on 4 vCPUs (Intel Xeon).", "Together these used 11 vCPU-hours.", "Its runs, timed or not, include those on the perfect crystal, but not any shared ones behind its element's energy."]}}